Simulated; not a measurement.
{"material": "amorphous SiO₂/largely crystalline HfO₂ with an oxide layer of 75% V and 25% Dy", "family": "dipole layers between amorphous silica and largely crystalline hafnia", "design": {"dopant": "V", "codopant": "Dy", "share": 25}, "added_cations_1e14_per_cm2": {"Dy": 1.81, "V": 5.44}, "method": "Learned potentials made this structure. NEP89 quenched the two films, and PET-MAD relaxed them, and then, with every mass set to 25 u, melted the middle of the stack at 5000 K, held it at 3200 K for 4.5 ps, cooled it to 1400 K in 9 ps and then to 100 K, and relaxed it. r²SCAN in our DFT code at 500 eV (PAW, Γ point, dipole correction) then relaxed it for up to 12 steps, towards 0.12 eV/Å. Atoms tagged 0 stayed where the potentials put them, and those tagged 2 moved as one body. The undoped stacks' and crystalline oxides' values were calculated beforehand in our DFT code, with the same PAW files. A threshold shift is the vacuum step of a blank, which is the same stack with a layer of HfO₂, less this stack's. The learned potential is poor for open 4f shells, so it melted Y in place of Dy, and only the DFT relaxation tells the two apart. There Dy is trivalent, with its 4f electrons held in the core, so their levels are left out of the gap.", "check_against_measurements": "This method missed its check: for six elements, differences between mean shifts were 0.32 V off, where 0.25 was allowed and predicting no change gives 0.44. That supports a large change's direction, and not its size. The other quantities are unchecked. Measured with Dy alone, in other stacks: about −0.25 V from a 1 nm cap, of which an unknown share reached the interface (Van Elshocht et al., Journal of Vacuum Science and Technology B 27, 209, 2009). No measured shift was compared for V.", "limits": "There is no silicon channel, gate metal or fixed charge, and the layer was put at the interface by hand. The potentials have no explicit long-range electrostatics. PET-MAD's energies favour large dipoles more than r²SCAN's do, so it probably exaggerates differences between layers. The slab's free faces can set its gap. The melt's height is fixed by an assumed volume for each oxide, which the added thickness mostly repeats.", "note": "This is one small glass. Its step scatters from glass to glass by 0.6 to 1.2 V, depending on the layer, so only the mean of many is a prediction. A state's shares are as our DFT code divides it among the atoms, and another division would give other shares.", "caution": "Some of these results are doubtful; see the notes after them.", "zero_of_the_shifts": "The blank only adds HfO₂ to HfO₂, which should shift nothing, yet its vacuum step lies 0.26 ± 0.05 V from that of the stack with no layer, for an unknown cause. So the zero of these shifts is unsure by about that much, and those from the blank were mostly more negative than the measured ones. This layer's mean shift is negative from the blank and positive from the stack with no layer, so the calculation doesn't show which way it moves a threshold.", "threshold_shift_of_all_cells_V": {"mean": -0.246, "standard_error": 0.07, "cells": 124, "mean_from_the_stack_with_no_layer": 0.017}, "r2SCAN": {"vacuum_step_hafnia_less_silica_eV": -0.947, "slab_gap_eV": 1.655, "highest_filled_state_shares": {"Si": 0.0, "O": 0.95, "Hf": 0.05, "V": 0.0, "Dy": 0.0}, "lowest_empty_state_shares": {"Si": 0.0, "O": 0.25, "Hf": 0.03, "V": 0.72, "Dy": 0.0}, "threshold_shift_V": -0.58, "largest_force_left_eV_per_angstrom": 0.101, "dopants": {"Dy": {"effective_coordination_number": 5.35, "oxygen_bond_angstrom": 2.288, "share_of_its_oxygens_on_Si": 0.09, "share_of_its_oxygens_on_Hf": 0.64}, "V": {"effective_coordination_number": 3.98, "oxygen_bond_angstrom": 1.731, "share_of_its_oxygens_on_Si": 0.12, "share_of_its_oxygens_on_Hf": 0.72}}, "Si_O_Si_bridges": 45, "oxygens_on_one_Si": 6, "O_O_bonds": 0}, "structure_from_the_learned_potentials": {"cell_angstrom": [10.5, 10.5, 30.0], "elements": "Si Si O O Si O Si O Si Si O O O O O O Si O O Si O O Si O O O O O Si O O O O Si O O Si Si O O Si O Si Si O O Si Si O O O O O O Si O O O O O O O Si O O Si O Si Si O O Si O O O Hf Hf O Hf Hf O Hf Hf O O O O O O Hf O O O O O O O O O Hf Hf O O O Hf Hf O O O Hf O O O O Hf O Hf O O Hf Hf O Hf Hf Hf Hf O O O O O Hf O Hf O O O O O Hf O O O Hf O O O O O O O O O V V O O O O V V O O Dy O V O Dy O V", "tags": "10101111000111100010000110110000000110011110001110101001110001100001000111221222111212212211122122212112111212222121112212112121112222112121112211111111111111111111111111", "positions_angstrom": [[1.904, 5.574, 12.845], [3.743, 7.962, 6.355], [9.692, 8.222, 13.69], [6.683, 7.696, 8.25], [9.906, 5.04, 10.9], [1.287, 7.917, 9.656], [6.081, 9.737, 12.37], [2.709, 5.617, 9.416], [7.82, 4.75, 7.408], [2.595, 2.684, 7.684], [5.491, 1.182, 6.521], [0.605, 1.679, 11.142], [5.936, 4.611, 12.539], [5.297, 0.606, 12.941], [5.951, 9.877, 10.713], [7.615, 5.301, 8.926], [2.109, 6.927, 8.664], [10.08, 1.79, 8.521], [6.464, 6.533, 10.767], [6.416, 6.373, 9.134], [4.412, 10.348, 8.483], [3.906, 3.559, 8.004], [4.159, 0.345, 6.947], [7.722, 9.73, 12.639], [5.301, 8.583, 13.152], [9.396, 4.462, 7.245], [3.951, 2.883, 12.739], [4.193, 1.256, 10.672], [6.806, 7.455, 6.638], [1.114, 6.364, 7.532], [6.284, 1.548, 9.018], [2.072, 2.208, 9.121], [2.573, 7.153, 5.503], [4.028, 4.717, 9.125], [5.128, 5.672, 8.472], [10.402, 3.831, 9.959], [10.147, 7.881, 9.731], [6.64, 1.864, 7.452], [7.368, 5.939, 6.383], [3.372, 5.432, 12.184], [0.974, 1.081, 12.592], [0.607, 5.259, 11.96], [9.277, 9.284, 12.49], [9.496, 8.738, 6.71], [3.752, 9.564, 6.055], [1.523, 3.654, 7.011], [4.001, 1.329, 12.271], [0.543, 2.372, 9.69], [4.586, 4.015, 10.438], [0.493, 5.216, 5.315], [7.386, 6.493, 13.362], [6.892, 3.44, 7.175], [10.362, 3.855, 18.765], [9.544, 8.254, 8.271], [1.056, 6.641, 5.94], [9.768, 6.358, 10.006], [9.572, 8.76, 10.968], [2.556, 0.646, 12.664], [3.296, 7.754, 7.919], [2.926, 1.389, 6.794], [8.011, 1.134, 7.055], [10.385, 10.422, 12.802], [4.454, 4.241, 12.023], [10.473, 7.84, 5.758], [5.292, 7.533, 6.022], [9.605, 1.288, 7.027], [10.063, 10.273, 6.645], [5.253, 0.48, 9.727], [0.107, 3.94, 6.307], [7.954, 8.522, 6.168], [10.096, 2.412, 5.918], [7.096, 5.651, 12.023], [6.076, 7.876, 16.054], [5.891, 0.428, 19.01], [1.852, 4.104, 22.868], [8.572, 0.603, 24.25], [2.45, 5.034, 15.921], [4.57, 7.609, 22.674], [3.325, 0.605, 24.259], [5.986, 2.355, 23.149], [5.644, 9.352, 21.121], [6.959, 6.316, 15.28], [10.049, 5.375, 17.393], [9.822, 4.107, 22.664], [0.644, 0.697, 19.167], [9.821, 0.606, 22.668], [4.621, 2.359, 24.626], [0.514, 9.381, 21.118], [4.571, 0.609, 22.672], [0.738, 5.855, 23.15], [5.71, 2.367, 20.911], [5.775, 5.784, 20.854], [0.471, 2.531, 21.018], [9.82, 7.606, 22.664], [1.851, 7.607, 22.869], [3.196, 6.074, 20.876], [9.869, 2.358, 24.624], [7.429, 9.356, 24.673], [7.428, 5.851, 24.678], [4.385, 0.522, 20.454], [5.986, 9.355, 23.152], [8.574, 1.007, 18.554], [8.428, 2.237, 20.632], [2.178, 2.356, 24.685], [5.938, 9.128, 17.729], [9.654, 0.418, 20.476], [3.644, 3.483, 16.5], [2.179, 9.356, 24.684], [1.227, 7.632, 19.292], [3.323, 7.606, 24.261], [7.1, 0.605, 22.858], [4.571, 4.113, 22.674], [1.851, 0.606, 22.871], [1.895, 4.607, 14.107], [0.738, 2.355, 23.153], [3.689, 6.94, 18.623], [6.905, 2.216, 19.254], [0.47, 6.585, 15.606], [9.87, 9.352, 24.624], [8.574, 7.602, 24.251], [9.562, 4.039, 20.595], [7.427, 2.353, 24.673], [1.753, 2.403, 19.417], [4.662, 7.676, 20.529], [0.737, 9.355, 23.152], [10.004, 7.703, 20.519], [7.101, 4.105, 22.859], [7.683, 4.402, 19.371], [8.717, 9.205, 20.121], [8.517, 5.74, 16.207], [7.097, 7.603, 22.866], [3.323, 4.105, 24.26], [9.87, 5.853, 24.621], [8.574, 4.103, 24.249], [0.324, 5.737, 20.965], [1.544, 5.728, 17.64], [4.62, 5.856, 24.636], [6.297, 7.544, 19.067], [2.178, 5.856, 24.68], [4.196, 4.108, 20.617], [8.292, 6.196, 21.096], [3.177, 2.353, 20.903], [4.622, 9.358, 24.63], [5.984, 5.853, 23.157], [2.606, 4.3, 19.328], [5.912, 4.861, 16.152], [0.73, 2.09, 13.85], [5.253, 3.818, 18.818], [3.453, 9.239, 19.942], [9.032, 6.575, 18.791], [10.19, 9.57, 17.256], [1.718, 8.977, 15.23], [3.616, 6.446, 15.425], [5.266, 3.602, 17.08], [7.406, 6.086, 19.719], [3.171, 1.068, 18.821], [7.508, 9.891, 16.732], [1.486, 1.415, 16.515], [0.357, 3.845, 16.115], [8.974, 0.161, 17.098], [0.407, 2.195, 15.582], [4.143, 9.418, 16.998], [6.371, 2.35, 17.091], [4.064, 8.435, 14.948], [9.374, 1.384, 15.852], [2.328, 6.248, 19.268], [1.79, 7.173, 13.274], [2.094, 9.764, 18.163], [8.458, 4.835, 11.618], [0.728, 7.824, 14.519]]}, "structure_after_r2SCAN": {"cell_angstrom": [10.5, 10.5, 30.0], "elements": "Si Si O O Si O Si O Si Si O O O O O O Si O O Si O O Si O O O O O Si O O O O Si O O Si Si O O Si O Si Si O O Si Si O O O O O O Si O O O O O O O Si O O Si O Si Si O O Si O O O Hf Hf O Hf Hf O Hf Hf O O O O O O Hf O O O O O O O O O Hf Hf O O O Hf Hf O O O Hf O O O O Hf O Hf O O Hf Hf O Hf Hf Hf Hf O O O O O Hf O Hf O O O O O Hf O O O Hf O O O O O O O O O V V O O O O V V O O Dy O V O Dy O V", "tags": "10101111000111100010000110110000000110011110001110101001110001100001000111221222111212212211122122212112111212222121112212112121112222112121112211111111111111111111111111", "positions_angstrom": [[1.942, 5.627, 12.818], [3.743, 7.962, 6.355], [9.654, 8.258, 13.594], [6.683, 7.696, 8.25], [9.929, 5.057, 10.905], [1.293, 7.925, 9.651], [6.08, 9.753, 12.352], [2.706, 5.614, 9.414], [7.82, 4.75, 7.408], [2.595, 2.684, 7.684], [5.491, 1.182, 6.521], [0.571, 1.633, 11.075], [5.968, 4.627, 12.52], [5.252, 0.589, 12.945], [5.937, 9.889, 10.704], [7.615, 5.301, 8.926], [2.109, 6.927, 8.664], [10.08, 1.79, 8.521], [6.47, 6.54, 10.755], [6.416, 6.373, 9.134], [4.412, 10.348, 8.483], [3.906, 3.559, 8.004], [4.159, 0.345, 6.947], [7.719, 9.822, 12.605], [5.35, 8.571, 13.134], [9.396, 4.462, 7.245], [3.973, 2.907, 12.732], [4.183, 1.266, 10.672], [6.806, 7.455, 6.638], [1.114, 6.364, 7.532], [6.284, 1.548, 9.018], [2.072, 2.208, 9.121], [2.573, 7.153, 5.503], [4.028, 4.717, 9.125], [5.128, 5.672, 8.472], [10.428, 3.861, 9.94], [10.154, 7.92, 9.734], [6.64, 1.864, 7.452], [7.368, 5.939, 6.383], [3.412, 5.466, 12.162], [0.946, 1.148, 12.554], [0.646, 5.252, 11.95], [9.268, 9.372, 12.443], [9.496, 8.738, 6.71], [3.752, 9.564, 6.055], [1.523, 3.654, 7.011], [3.984, 1.354, 12.27], [0.541, 2.391, 9.669], [4.591, 4.009, 10.432], [0.493, 5.216, 5.315], [7.432, 6.577, 13.265], [6.892, 3.44, 7.175], [10.331, 4.18, 18.659], [9.544, 8.254, 8.271], [1.056, 6.641, 5.94], [9.751, 6.414, 10.073], [9.594, 8.882, 10.918], [2.524, 0.701, 12.668], [3.296, 7.754, 7.919], [2.926, 1.389, 6.794], [8.011, 1.134, 7.055], [10.371, 10.491, 12.847], [4.483, 4.264, 12.015], [10.473, 7.84, 5.758], [5.292, 7.533, 6.022], [9.605, 1.288, 7.027], [10.063, 10.273, 6.645], [5.243, 0.492, 9.724], [0.107, 3.94, 6.307], [7.954, 8.522, 6.168], [10.096, 2.412, 5.918], [7.126, 5.659, 11.994], [5.978, 8.153, 15.98], [5.844, 0.802, 18.842], [1.828, 4.491, 22.687], [8.548, 0.99, 24.069], [2.41, 5.248, 15.939], [4.546, 7.995, 22.494], [3.301, 0.992, 24.079], [5.962, 2.741, 22.969], [5.599, 9.728, 20.945], [6.9, 6.617, 15.161], [9.984, 5.626, 17.26], [9.799, 4.494, 22.483], [0.594, 1.115, 18.954], [9.798, 0.992, 22.487], [4.597, 2.745, 24.445], [0.516, 9.783, 20.924], [4.547, 0.995, 22.491], [0.715, 6.242, 22.969], [5.68, 2.757, 20.72], [5.763, 6.146, 20.664], [0.426, 2.901, 20.87], [9.796, 7.993, 22.484], [1.827, 7.994, 22.689], [3.168, 6.442, 20.725], [9.845, 2.744, 24.443], [7.405, 9.743, 24.493], [7.405, 6.238, 24.498], [4.355, 0.898, 20.275], [5.962, 9.742, 22.971], [8.513, 1.331, 18.39], [8.391, 2.625, 20.45], [2.155, 2.742, 24.504], [5.84, 9.491, 17.566], [9.637, 0.799, 20.297], [3.619, 3.666, 16.408], [2.156, 9.742, 24.504], [1.232, 8.062, 19.138], [3.3, 7.992, 24.081], [7.077, 0.992, 22.677], [4.547, 4.499, 22.493], [1.827, 0.992, 22.691], [1.963, 4.722, 14.12], [0.714, 2.741, 22.972], [3.648, 7.277, 18.461], [6.874, 2.573, 19.068], [0.395, 6.616, 15.425], [9.846, 9.738, 24.443], [8.551, 7.988, 24.07], [9.491, 4.418, 20.453], [7.404, 2.739, 24.492], [1.718, 2.802, 19.296], [4.656, 8.04, 20.354], [0.714, 9.741, 22.972], [10.002, 8.096, 20.344], [7.077, 4.492, 22.679], [7.674, 4.788, 19.119], [8.698, 9.579, 19.988], [8.399, 5.996, 16.142], [7.074, 7.99, 22.685], [3.3, 4.492, 24.08], [9.846, 6.239, 24.44], [8.55, 4.489, 24.068], [0.334, 6.123, 20.764], [1.421, 6.117, 17.549], [4.597, 6.242, 24.455], [6.287, 7.918, 18.915], [2.154, 6.242, 24.5], [4.194, 4.482, 20.43], [8.286, 6.505, 20.927], [3.151, 2.748, 20.758], [4.599, 9.744, 24.45], [5.96, 6.239, 22.976], [2.628, 4.667, 19.111], [5.82, 5.114, 15.862], [0.681, 2.301, 13.665], [5.261, 4.163, 18.61], [3.5, 9.6, 19.657], [9.019, 6.96, 18.624], [10.066, 9.872, 17.142], [1.62, 9.049, 15.156], [3.524, 6.688, 15.427], [5.255, 3.879, 16.886], [7.42, 6.462, 19.52], [3.12, 1.459, 18.666], [7.392, 10.244, 16.554], [1.495, 1.473, 16.202], [0.427, 4.0, 16.117], [8.882, 0.475, 16.936], [0.426, 2.4, 15.413], [4.069, 9.797, 16.79], [6.377, 2.641, 16.911], [3.99, 8.654, 14.874], [9.367, 1.679, 15.692], [2.277, 6.637, 19.145], [1.786, 7.248, 13.159], [2.051, 10.167, 17.961], [8.481, 4.819, 11.61], [0.702, 7.886, 14.39]]}, "notes_on_the_results": {"known_limit": "Where our DFT code holds a lanthanide's 4f shell in the core, it uses pslibrary's PAW files with an added f projector. That projector was set by agreement with VASP, so a repeat in VASP isn't wholly independent. "}, "run_times": ["melt and quench of 2 cells with the learned potential PET-MAD, 64 runs (170 atoms): 2,067 to 5,485 s each on 4 vCPUs (AMD EPYC, Intel Xeon).", "r²SCAN relaxation in our DFT code, 127 runs (170 atoms): 118 to 1,572 s each on 16 vCPUs (AMD EPYC, Intel Xeon).", "HSE06 single point in our DFT code, 4 runs (170 atoms): 917 to 1,765 s each on 16 vCPUs (AMD EPYC, Intel Xeon)."]}